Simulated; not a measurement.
{"series": "Wet etching by HBr, with 3 further water molecules: M(OH)₂(H₂O)–SbH₂", "what_changes": "the element M", "about": "These values are gathered from the members' own records, and the series may have further members that aren't given here. A pair of members is compared in the methods that have both. The methods disagree on it if two put it in opposite orders, each by more than any stated margin, and it's otherwise too close to tell if one is within that margin. Signs are counted likewise. A percentage is null where the mean size is within the margin. Agreement between methods doesn't show that they're right.", "quantities": [{"quantity": "the free energy of the whole reaction with the neutral reagent, between separate molecules with no explicit water at 25 °C, in kJ/mol", "methods_and_checks": ["Each cluster is a free molecule, whose name gives the bond that breaks after a dash, or as atoms 1 and 2 of its SMILES, and one step's rate isn't a film's etch rate. The functionals' values are def2-TZVPD single points by PySCF 2.15.1, in SMD water unless another continuum is named, on B3LYP-D4's structures, which a learned potential proposed, and with B3LYP-D4's vibrations. Any CCSD(T) is Psi4 1.11's DLPNO, with MP2's correction to the basis limit and ωB97M-V's solvation. The separate reactants are the cluster alone, and the etchant with its waters, each at 1 mol/L but for water, which is pure.", "Against eight measured equilibria, ωB97M-V's net reactions are 28 kJ/mol (109%) too favourable for the four in which HF replaces a borate's OH, and 6 (47%) off on average for the rest."], "members": [{"member": "Al(OH)₂(H₂O)–SbH₂", "ωB97M-V": -123.7, "PBE0-D3(BJ)": -114.2, "r²SCAN-D4": -123.1, "LC-ωPBE-D3(BJ)": -117.5, "CCSD(T)": -120.6, "ωB97M-V in C-PCM": -118.3}, {"member": "Ga(OH)₂(H₂O)–SbH₂", "ωB97M-V": -71.9, "PBE0-D3(BJ)": -66.6, "r²SCAN-D4": -71.7, "LC-ωPBE-D3(BJ)": -71.8, "CCSD(T)": -68.1, "ωB97M-V in C-PCM": -70.1}, {"member": "In(OH)₂(H₂O)–SbH₂", "ωB97M-V": -49.0, "PBE0-D3(BJ)": -42.6, "r²SCAN-D4": -46.9, "LC-ωPBE-D3(BJ)": -51.9, "CCSD(T)": -49.1, "ωB97M-V in C-PCM": -48.5}], "agreement": {"margin": 4.0, "all methods": {"on_each_member's_sign": {"agree": 3, "disagree": 0}, "on_each_pair's_order": {"agree": 3, "disagree": 0}}, "PBE0-D3(BJ) against ωB97M-V": {"on_each_member's_sign": {"agree": 3, "disagree": 0}, "on_each_pair's_order": {"agree": 3, "disagree": 0}, "mean_difference": 7.07, "mean_absolute_difference_as_percent_of_the_mean_size": 8.7, "mean_absolute_difference_in_changes_between_members_as_percent_of_their_mean_size": 5.6}, "r²SCAN-D4 against ωB97M-V": {"on_each_member's_sign": {"agree": 3, "disagree": 0}, "on_each_pair's_order": {"agree": 3, "disagree": 0}, "mean_difference": 0.967, "mean_absolute_difference_as_percent_of_the_mean_size": 1.2, "mean_absolute_difference_in_changes_between_members_as_percent_of_their_mean_size": 2.5}, "LC-ωPBE-D3(BJ) against ωB97M-V": {"on_each_member's_sign": {"agree": 3, "disagree": 0}, "on_each_pair's_order": {"agree": 3, "disagree": 0}, "mean_difference": 1.13, "mean_absolute_difference_as_percent_of_the_mean_size": 3.8, "mean_absolute_difference_in_changes_between_members_as_percent_of_their_mean_size": 12.2}, "CCSD(T) against ωB97M-V": {"on_each_member's_sign": {"agree": 3, "disagree": 0}, "on_each_pair's_order": {"agree": 3, "disagree": 0}, "mean_difference": 2.27, "mean_absolute_difference_as_percent_of_the_mean_size": 2.9, "mean_absolute_difference_in_changes_between_members_as_percent_of_their_mean_size": 5.2}, "ωB97M-V in C-PCM against ωB97M-V": {"on_each_member's_sign": {"agree": 3, "disagree": 0}, "on_each_pair's_order": {"agree": 3, "disagree": 0}, "mean_difference": 2.57, "mean_absolute_difference_as_percent_of_the_mean_size": 3.1, "mean_absolute_difference_in_changes_between_members_as_percent_of_their_mean_size": 6.6}}}, {"quantity": "the free-energy barrier at 25 °C, in kJ/mol, as the largest rise from the separate reactants, their complex or an intermediate", "methods_and_checks": ["Each cluster is a free molecule, whose name gives the bond that breaks after a dash, or as atoms 1 and 2 of its SMILES, and one step's rate isn't a film's etch rate. The functionals' values are def2-TZVPD single points by PySCF 2.15.1, in SMD water unless another continuum is named, on B3LYP-D4's structures, which a learned potential proposed, and with B3LYP-D4's vibrations. Any CCSD(T) is Psi4 1.11's DLPNO, with MP2's correction to the basis limit and ωB97M-V's solvation. The separate reactants are the cluster alone, and the etchant with its waters, each at 1 mol/L but for water, which is pure. Every method's barrier is along the path whose top is the lowest found by ωB97M-V, though it may start from a minimum beside that path, and every method's highest free energy is on that same path, which needn't be the lowest by the other methods. These calculations missed their check against measurements. ωB97M-V's barriers are 13 kJ/mol (17%) off on average for molecules in water, and order 49 of 53 clearly different pairs rightly, but its differences are about as far off as the measured ones are large. Against films' etch rates it's 27 kJ/mol (30%) off for Si, Ge and their compounds, and 44 (54%) too low for metals' oxides. It orders only 24 of 35 clear pairs of films rightly, and wrongly makes nitride faster than silica in dilute HF, and Ge slower than Si in H₂O₂.", "A metal starts with at most four neighbours here, fewer than it has in many solids, and so may react far more easily than its film. Its levels include its uptake of water, which is taken to be fast, so they aren't like for like with a nonmetal's. It can take up only the case's own few waters, which it shares with any second metal, so it may still have too few.", "The etchant's parts start together, and the cost of bringing them together from a dilute bath is left out."], "members": [{"member": "Ga(OH)₂(H₂O)–SbH₂", "note": "Binding first. Its zero leaves out the coming together of Br⁻ and H₃O⁺ from a dilute bath, whose free energy is +25 kJ/mol by ωB97M-V at 1 mol/L, from three waters round each.", "ωB97M-V": 107.1, "PBE0-D3(BJ)": 100.1, "r²SCAN-D4": 96.5, "LC-ωPBE-D3(BJ)": 93.4, "ωB97M-V in C-PCM": 119.5}, {"member": "In(OH)₂(H₂O)–SbH₂", "note": "Binding first. Its zero leaves out the coming together of Br⁻ and H₃O⁺ from a dilute bath, whose free energy is +25 kJ/mol by ωB97M-V at 1 mol/L, from three waters round each. Its record lists a doubt.", "ωB97M-V": 133.2, "PBE0-D3(BJ)": 128.4, "r²SCAN-D4": 125.5, "LC-ωPBE-D3(BJ)": 117.1, "ωB97M-V in C-PCM": 152.9}], "agreement": {"margin": 4.0, "all methods": {"on_each_member's_sign": {"agree": 2, "disagree": 0}, "on_each_pair's_order": {"agree": 1, "disagree": 0}}, "PBE0-D3(BJ) against ωB97M-V": {"on_each_member's_sign": {"agree": 2, "disagree": 0}, "on_each_pair's_order": {"agree": 1, "disagree": 0}, "mean_difference": -5.9, "mean_absolute_difference_as_percent_of_the_mean_size": 4.9, "mean_absolute_difference_in_changes_between_members_as_percent_of_their_mean_size": 8.4}, "r²SCAN-D4 against ωB97M-V": {"on_each_member's_sign": {"agree": 2, "disagree": 0}, "on_each_pair's_order": {"agree": 1, "disagree": 0}, "mean_difference": -9.15, "mean_absolute_difference_as_percent_of_the_mean_size": 7.6, "mean_absolute_difference_in_changes_between_members_as_percent_of_their_mean_size": 11.1}, "LC-ωPBE-D3(BJ) against ωB97M-V": {"on_each_member's_sign": {"agree": 2, "disagree": 0}, "on_each_pair's_order": {"agree": 1, "disagree": 0}, "mean_difference": -14.9, "mean_absolute_difference_as_percent_of_the_mean_size": 12.4, "mean_absolute_difference_in_changes_between_members_as_percent_of_their_mean_size": 9.2}, "ωB97M-V in C-PCM against ωB97M-V": {"on_each_member's_sign": {"agree": 2, "disagree": 0}, "on_each_pair's_order": {"agree": 1, "disagree": 0}, "mean_difference": 16.1, "mean_absolute_difference_as_percent_of_the_mean_size": 13.4, "mean_absolute_difference_in_changes_between_members_as_percent_of_their_mean_size": 28.0}}}, {"quantity": "the path's highest free energy above the separate reactants at 25 °C, in kJ/mol", "methods_and_checks": ["Each cluster is a free molecule, whose name gives the bond that breaks after a dash, or as atoms 1 and 2 of its SMILES, and one step's rate isn't a film's etch rate. The functionals' values are def2-TZVPD single points by PySCF 2.15.1, in SMD water unless another continuum is named, on B3LYP-D4's structures, which a learned potential proposed, and with B3LYP-D4's vibrations. Any CCSD(T) is Psi4 1.11's DLPNO, with MP2's correction to the basis limit and ωB97M-V's solvation. The separate reactants are the cluster alone, and the etchant with its waters, each at 1 mol/L but for water, which is pure. Every method's barrier is along the path whose top is the lowest found by ωB97M-V, though it may start from a minimum beside that path, and every method's highest free energy is on that same path, which needn't be the lowest by the other methods. These calculations missed their check against measurements. ωB97M-V's barriers are 13 kJ/mol (17%) off on average for molecules in water, and order 49 of 53 clearly different pairs rightly, but its differences are about as far off as the measured ones are large. Against films' etch rates it's 27 kJ/mol (30%) off for Si, Ge and their compounds, and 44 (54%) too low for metals' oxides. It orders only 24 of 35 clear pairs of films rightly, and wrongly makes nitride faster than silica in dilute HF, and Ge slower than Si in H₂O₂.", "A metal starts with at most four neighbours here, fewer than it has in many solids, and so may react far more easily than its film. Its levels include its uptake of water, which is taken to be fast, so they aren't like for like with a nonmetal's. It can take up only the case's own few waters, which it shares with any second metal, so it may still have too few.", "The etchant's parts start together, and the cost of bringing them together from a dilute bath is left out."], "members": [{"member": "Ga(OH)₂(H₂O)–SbH₂", "ωB97M-V": 59.2, "PBE0-D3(BJ)": 45.4, "r²SCAN-D4": 47.1, "LC-ωPBE-D3(BJ)": 43.5, "ωB97M-V in C-PCM": 60.3}, {"member": "In(OH)₂(H₂O)–SbH₂", "ωB97M-V": 59.2, "PBE0-D3(BJ)": 47.0, "r²SCAN-D4": 49.8, "LC-ωPBE-D3(BJ)": 41.8, "ωB97M-V in C-PCM": 61.5}], "agreement": {"margin": 4.0, "all methods": {"on_each_member's_sign": {"agree": 2, "disagree": 0}, "on_each_pair's_order": {"agree": 0, "disagree": 0, "too_close_to_tell": 1}}, "PBE0-D3(BJ) against ωB97M-V": {"on_each_member's_sign": {"agree": 2, "disagree": 0}, "on_each_pair's_order": {"agree": 0, "disagree": 0, "too_close_to_tell": 1}, "mean_difference": -13.0, "mean_absolute_difference_as_percent_of_the_mean_size": 22.0, "mean_absolute_difference_in_changes_between_members_as_percent_of_their_mean_size": null}, "r²SCAN-D4 against ωB97M-V": {"on_each_member's_sign": {"agree": 2, "disagree": 0}, "on_each_pair's_order": {"agree": 0, "disagree": 0, "too_close_to_tell": 1}, "mean_difference": -10.8, "mean_absolute_difference_as_percent_of_the_mean_size": 18.2, "mean_absolute_difference_in_changes_between_members_as_percent_of_their_mean_size": null}, "LC-ωPBE-D3(BJ) against ωB97M-V": {"on_each_member's_sign": {"agree": 2, "disagree": 0}, "on_each_pair's_order": {"agree": 0, "disagree": 0, "too_close_to_tell": 1}, "mean_difference": -16.6, "mean_absolute_difference_as_percent_of_the_mean_size": 28.0, "mean_absolute_difference_in_changes_between_members_as_percent_of_their_mean_size": null}, "ωB97M-V in C-PCM against ωB97M-V": {"on_each_member's_sign": {"agree": 2, "disagree": 0}, "on_each_pair's_order": {"agree": 0, "disagree": 0, "too_close_to_tell": 1}, "mean_difference": 1.7, "mean_absolute_difference_as_percent_of_the_mean_size": 2.9, "mean_absolute_difference_in_changes_between_members_as_percent_of_their_mean_size": null}}}]}